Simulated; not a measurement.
{"material": "amorphous Si₀.₉Mg₀.₁O₁.₉ on monolayer WS₂", "family": "amorphous insulators on monolayer channels", "design": {"channel": "WS2", "host": "Si", "guest": "Mg", "share": 0.1, "nitrogen": 0}, "what": "one periodic stack of amorphous Si₀.₉Mg₀.₁O₁.₉ and monolayer WS₂, with two interfaces", "formula": "Mg4W12H8O88S24Si40", "method": "A stack is periodic, with one perfect trigonal prismatic sheet of 12 formula units between the two faces of a film of the insulator. The film was melted and quenched alone by the learned potential PET-MAD, with every mass set to 25 u, and four hydrogens on each face, which extra anions balance (two H₂O in an oxide). Restraints kept it within 21 Å, the anions apart, and each hydrogen on an anion near its face. That potential, with D3's dispersion, laid the sheet on the film and set the stack's height. Then r²SCAN+rVV10 relaxed its atoms for up to about eight steps at Γ, and r²SCAN at one other k-point lined up the sheet and the film's middle by the potentials at their atoms. The insulator's edges are medians over 6 cells of the glass alone, which PET-MAD quenched and r²SCAN relaxed. They are from PBE0 with 1/ε∞ of exact exchange, in one snapshot of PET-MAD's zero-point and 300 K vibrations. The sheet is cut from the 2H crystal, as r²SCAN+rVV10 relaxes that. Its edges are the free sheet's in HSE06, each moved as spin–orbit coupling moves r²SCAN's. The code is our DFT code, but for the crystal, the spin–orbit shifts and the glass's ε∞, which are VASP's.", "check_against_measurements": {"summary": "This method failed its check, against 20 barriers for holes by photoemission on MoS₂ and WS₂ of one or more layers. A change of insulator was 1.31 eV off (root mean square), where 0.5 was allowed and predicting no change gives 1.28. The values were 1.0 eV off, and the worst, one each of TiO₂ and ZnO, 2.5 eV. Three changes of channel on silica were 0.95 eV off, against 0.57. Six conduction edges by internal photoemission were from 0.4 eV too low to 1.4 eV too high. These figures are from before hydrogen was tethered to the anions in the melt. The channel's gap, which the barrier for electrons subtracts, is unchecked, as are the density, the permittivity and the bonds.", "properties": {}}, "caveats": ["The barriers rest on the dipoles of the film's faces, which the potential and the assumed amount of hydrogen set, and the standard errors leave that out. The potential feels no long-range field, and nothing keeps a film unpolarised. So a stack's barriers are for the film's middle, between faces whose own can differ by 2 eV. An insulator that is grown on a sheet may meet it quite differently, and its screening of the sheet's gap isn't included.", "A stack has a gap if r²SCAN gives it over 0.3 eV at its one k-point. The others are averaged in, and the mean is unsound if they are the majority.", "By our own rule, a cell is partly crystallised if its cations' strongest Bragg peak is over half a perfect crystal's. Glassy ones have 0.15 to 0.4 of it, and some lie between.", "The hybrid's gaps of these glasses can miss those of real films by about 2 eV either way. Silica's is 9.9 eV against a measured 8.9 (Afanas'ev and Stesmans, 2000).", "The quick quench leaves defects in some films, such as molecules of water, or silicon with under four anions."], "against_photoemission": "This very pair wasn't compared. In the check's SiO₂ on monolayer WS₂, the barrier for holes is 0.97 eV above one group's measured value. In the check's SiO₂ on multilayer WS₂, the insulator's conduction edge over the channel's valence edge is 0.59 eV above one group's measured value, and the barrier for holes is 0.85 eV above one group's measured value. This design may miss by another amount.", "this_stack": {"electron_barrier_ev": 3.505, "hole_barrier_ev": 3.277, "r2scan_gap_at_one_k_point_ev": 2.357}, "mean_of_all_stacks": {"electron_barrier_ev": 2.472, "hole_barrier_ev": 4.305, "percent_with_a_gap": 100.0}, "partly_crystallised": false, "strongest_bragg_peak_of_the_cations": 0.178, "closest_pair_across_without_hydrogen": {"atoms": "S–O", "angstrom": 3.05}, "hydrogens_on_no_anion": 0, "oxygens_with_two_or_more_hydrogens": 0, "silicons_with_under_four_anions": 0, "quench_ps": 13.8, "structure_from_learned_potential": {"lattice_angstrom": [[10.97, 0.0, 0.0], [-5.485, 9.5, 0.0], [0.0, 0.0, 27.554]], "sites_fractional": [["W", 0.1735, 0.6858, 0.0485], ["S", 0.8412, 0.3524, 0.9926], ["S", 0.8407, 0.3529, 0.1061], ["W", 0.341, 0.0193, 0.0484], ["S", 0.0068, 0.6853, 0.992], ["S", 0.0077, 0.6856, 0.1057], ["W", 0.1733, 0.185, 0.0492], ["S", 0.8402, 0.8523, 0.9924], ["S", 0.8397, 0.8521, 0.1057], ["W", 0.3409, 0.5192, 0.049], ["S", 0.007, 0.1856, 0.9927], ["S", 0.0072, 0.1856, 0.106], ["W", 0.5068, 0.8523, 0.0487], ["S", 0.1731, 0.5172, 0.9931], ["S", 0.1749, 0.5207, 0.1051], ["W", 0.508, 0.3521, 0.0488], ["S", 0.1728, 0.0186, 0.9923], ["S", 0.1739, 0.0183, 0.1053], ["W", 0.6736, 0.6854, 0.0488], ["S", 0.3401, 0.351, 0.9929], ["S", 0.3409, 0.3529, 0.1053], ["W", 0.8403, 0.0188, 0.0492], ["S", 0.5069, 0.6854, 0.9922], ["S", 0.5069, 0.6861, 0.1055], ["W", 0.6737, 0.186, 0.0492], ["S", 0.3405, 0.8518, 0.9918], ["S", 0.3399, 0.8528, 0.1046], ["W", 0.8404, 0.5191, 0.0491], ["S", 0.5081, 0.1859, 0.9919], ["S", 0.5065, 0.1854, 0.1057], ["W", 0.0063, 0.8513, 0.0491], ["S", 0.6742, 0.5194, 0.9921], ["S", 0.6735, 0.5194, 0.1056], ["W", 0.0068, 0.3519, 0.0495], ["S", 0.674, 0.0193, 0.9925], ["S", 0.6731, 0.0186, 0.1058], ["O", 0.7289, 0.0848, 0.5899], ["O", 0.1974, 0.6408, 0.8975], ["Si", 0.6093, 0.8537, 0.8417], ["O", 0.4248, 0.5329, 0.2345], ["Si", 0.1029, 0.8933, 0.4922], ["O", 0.7396, 0.989, 0.7105], ["O", 0.6684, 0.0011, 0.4047], ["O", 0.6991, 0.8817, 0.8916], ["O", 0.5362, 0.4574, 0.547], ["O", 0.5583, 0.9722, 0.8398], ["Si", 0.5738, 0.565, 0.2626], ["O", 0.0175, 0.722, 0.4786], ["O", 0.8713, 0.2203, 0.3628], ["O", 0.7915, 0.7126, 0.5141], ["Mg", 0.1996, 0.345, 0.5727], ["Si", 0.2744, 0.8713, 0.7663], ["O", 0.649, 0.8922, 0.2265], ["O", 0.4822, 0.3229, 0.4667], ["Si", 0.8637, 0.9147, 0.5242], ["O", 0.8101, 0.5834, 0.3134], ["O", 0.0174, 0.7137, 0.8583], ["Si", 0.2476, 0.645, 0.5756], ["O", 0.8631, 0.4014, 0.6275], ["Si", 0.7984, 0.0533, 0.3675], ["O", 0.1707, 0.0594, 0.696], ["O", 0.8766, 0.6412, 0.7719], ["O", 0.0186, 0.925, 0.5344], ["Si", 0.0698, 0.3548, 0.6856], ["O", 0.2679, 0.7169, 0.5231], ["O", 0.2132, 0.3231, 0.279], ["O", 0.9722, 0.1013, 0.2522], ["O", 0.7126, 0.3144, 0.3198], ["O", 0.7154, 0.5988, 0.23], ["Si", 0.4724, 0.6528, 0.6343], ["O", 0.701, 0.8705, 0.7943], ["O", 0.379, 0.64, 0.682], ["Si", 0.6194, 0.9194, 0.5802], ["Si", 0.1405, 0.6707, 0.8483], ["Si", 0.1407, 0.1601, 0.2566], ["O", 0.9453, 0.4911, 0.3705], ["O", 0.2443, 0.728, 0.6243], ["O", 0.3253, 0.4459, 0.7993], ["Si", 0.93, 0.9151, 0.4202], ["O", 0.3568, 0.7634, 0.2056], ["Si", 0.4377, 0.4291, 0.4967], ["Si", 0.6264, 0.3608, 0.4409], ["O", 0.9584, 0.5675, 0.2356], ["Si", 0.0448, 0.4895, 0.25], ["O", 0.8972, 0.5604, 0.5537], ["O", 0.8375, 0.7504, 0.4058], ["O", 0.0861, 0.8263, 0.3472], ["O", 0.4923, 0.6862, 0.8439], ["Si", 0.1826, 0.3085, 0.7799], ["Si", 0.7573, 0.1472, 0.7177], ["O", 0.1534, 0.9112, 0.773], ["Si", 0.4171, 0.5159, 0.8474], ["O", 0.0242, 0.5306, 0.8159], ["O", 0.183, 0.3355, 0.7208], ["O", 0.2169, 0.5922, 0.2755], ["O", 0.5127, 0.4419, 0.857], ["Si", 0.7373, 0.5819, 0.7373], ["O", 0.9205, 0.2613, 0.7114], ["O", 0.3608, 0.5925, 0.5876], ["O", 0.2621, 0.9453, 0.5099], ["Si", 0.6174, 0.852, 0.284], ["Si", 0.6181, 0.0665, 0.4483], ["O", 0.9761, 0.8043, 0.2585], ["O", 0.184, 0.1627, 0.7852], ["Si", 0.2587, 0.4622, 0.2471], ["O", 0.9312, 0.092, 0.5375], ["Mg", 0.2154, 0.2227, 0.6638], ["O", 0.9225, 0.0194, 0.3802], ["O", 0.4604, 0.9416, 0.4621], ["O", 0.2661, 0.7776, 0.8135], ["O", 0.1713, 0.0525, 0.287], ["Si", 0.5615, 0.091, 0.8024], ["O", 0.6144, 0.7044, 0.2943], ["Si", 0.371, 0.8847, 0.512], ["O", 0.2766, 0.3553, 0.5111], ["Si", 0.6682, 0.4323, 0.3307], ["O", 0.3391, 0.3122, 0.612], ["O", 0.1079, 0.5178, 0.6875], ["Si", 0.1133, 0.0226, 0.7493], ["O", 0.8321, 0.9197, 0.4651], ["Si", 0.8631, 0.6178, 0.5046], ["O", 0.0863, 0.9644, 0.4417], ["O", 0.943, 0.9567, 0.7517], ["Si", 0.2471, 0.6699, 0.6791], ["O", 0.2185, 0.1938, 0.2041], ["O", 0.4598, 0.8261, 0.295], ["O", 0.4836, 0.92, 0.5559], ["Si", 0.9323, 0.445, 0.5745], ["O", 0.1004, 0.4978, 0.5743], ["Si", 0.3218, 0.7718, 0.2621], ["O", 0.7167, 0.0919, 0.494], ["Si", 0.1172, 0.885, 0.2946], ["O", 0.5504, 0.224, 0.8255], ["O", 0.0922, 0.2942, 0.6356], ["O", 0.2553, 0.7818, 0.7178], ["O", 0.7561, 0.495, 0.6934], ["Mg", 0.9479, 0.6656, 0.3819], ["Si", 0.7768, 0.8838, 0.743], ["Si", 0.9087, 0.5863, 0.8218], ["O", 0.7308, 0.9769, 0.3162], ["O", 0.4293, 0.0093, 0.7661], ["O", 0.2338, 0.8489, 0.2694], ["Si", 0.7204, 0.3612, 0.658], ["O", 0.9558, 0.365, 0.2868], ["O", 0.6319, 0.2161, 0.4326], ["O", 0.5481, 0.5601, 0.6358], ["O", 0.8811, 0.3141, 0.5385], ["Si", 0.8727, 0.3541, 0.3391], ["O", 0.5448, 0.4317, 0.2967], ["O", 0.7668, 0.4859, 0.4682], ["O", 0.7213, 0.7197, 0.7238], ["O", 0.5955, 0.3455, 0.6232], ["O", 0.3128, 0.4769, 0.8945], ["Si", 0.6033, 0.3924, 0.8237], ["O", 0.6085, 0.4599, 0.7702], ["Si", 0.8648, 0.6392, 0.2579], ["Mg", 0.6816, 0.7051, 0.4557], ["O", 0.7047, 0.8612, 0.5481], ["O", 0.498, 0.5695, 0.4654], ["O", 0.1243, 0.4343, 0.2116], ["O", 0.7626, 0.4703, 0.8459], ["Si", 0.821, 0.1486, 0.54], ["O", 0.0465, 0.2924, 0.8076], ["O", 0.5712, 0.8207, 0.6276], ["O", 0.6349, 0.4319, 0.387], ["O", 0.7077, 0.155, 0.7727], ["Si", 0.5041, 0.4154, 0.603], ["O", 0.6767, 0.2102, 0.6843], ["H", 0.1945, 0.1207, 0.1802], ["H", 0.7474, 0.9477, 0.2179], ["H", 0.9436, 0.166, 0.2641], ["H", 0.4555, 0.8087, 0.1967], ["H", 0.7724, 0.9773, 0.8968], ["H", 0.0296, 0.3715, 0.8089], ["H", 0.2407, 0.5815, 0.8985], ["H", 0.3153, 0.4151, 0.919]]}, "structure_after_r2scan": {"lattice_angstrom": [[10.97, 0.0, 0.0], [-5.485, 9.5, 0.0], [0.0, 0.0, 27.554]], "sites_fractional": [["W", 0.2662, 0.739, 0.0498], ["S", 0.9332, 0.4057, 0.9923], ["S", 0.9325, 0.4051, 0.1064], ["W", 0.4336, 0.0723, 0.0491], ["S", 0.0997, 0.739, 0.9926], ["S", 0.0992, 0.7384, 0.1067], ["W", 0.2663, 0.2388, 0.0496], ["S", 0.9322, 0.9042, 0.9924], ["S", 0.9326, 0.9055, 0.1065], ["W", 0.433, 0.5714, 0.0502], ["S", 0.1, 0.2392, 0.9924], ["S", 0.0986, 0.2385, 0.1061], ["W", 0.5995, 0.9046, 0.0492], ["S", 0.2677, 0.5731, 0.9936], ["S", 0.2659, 0.5719, 0.1067], ["W", 0.5996, 0.4051, 0.0496], ["S", 0.2657, 0.0717, 0.9925], ["S", 0.2662, 0.0713, 0.1061], ["W", 0.7659, 0.7383, 0.0496], ["S", 0.4332, 0.4056, 0.9928], ["S", 0.433, 0.4043, 0.1069], ["W", 0.9328, 0.0715, 0.0491], ["S", 0.5983, 0.7365, 0.9928], ["S", 0.5998, 0.7388, 0.1068], ["W", 0.7663, 0.2387, 0.0492], ["S", 0.4326, 0.9047, 0.9922], ["S", 0.4342, 0.9066, 0.1059], ["W", 0.9331, 0.5721, 0.0494], ["S", 0.5998, 0.2391, 0.9922], ["S", 0.5998, 0.2384, 0.1063], ["W", 0.0987, 0.9046, 0.0495], ["S", 0.7661, 0.5719, 0.9925], ["S", 0.7665, 0.5718, 0.1065], ["W", 0.0995, 0.4057, 0.0495], ["S", 0.7659, 0.0716, 0.9923], ["S", 0.7664, 0.0717, 0.1061], ["O", 0.7092, 0.0707, 0.593], ["O", 0.159, 0.6139, 0.8965], ["Si", 0.5746, 0.8309, 0.8405], ["O", 0.412, 0.5313, 0.2355], ["Si", 0.0885, 0.8865, 0.4945], ["O", 0.7118, 0.9695, 0.7087], ["O", 0.6539, 0.9955, 0.4061], ["O", 0.6768, 0.8674, 0.8875], ["O", 0.5085, 0.4381, 0.5473], ["O", 0.5245, 0.9501, 0.8388], ["Si", 0.5608, 0.5619, 0.2632], ["O", 0.002, 0.7151, 0.4837], ["O", 0.8561, 0.2147, 0.3631], ["O", 0.7769, 0.7104, 0.5159], ["Mg", 0.139, 0.2545, 0.5648], ["Si", 0.2419, 0.8498, 0.7653], ["O", 0.6333, 0.8904, 0.227], ["O", 0.4641, 0.3116, 0.4657], ["Si", 0.849, 0.9072, 0.5255], ["O", 0.7954, 0.5796, 0.3138], ["O", 0.9842, 0.6925, 0.8571], ["Si", 0.2214, 0.6268, 0.5742], ["O", 0.8322, 0.3819, 0.6281], ["Si", 0.7841, 0.0479, 0.3685], ["O", 0.1251, 0.0353, 0.6946], ["O", 0.8438, 0.6217, 0.7705], ["O", 0.0072, 0.926, 0.5361], ["Si", 0.0396, 0.3339, 0.6828], ["O", 0.2485, 0.7065, 0.5225], ["O", 0.1993, 0.3239, 0.2807], ["O", 0.9644, 0.1013, 0.2508], ["O", 0.6997, 0.3097, 0.3186], ["O", 0.7017, 0.5952, 0.2304], ["Si", 0.4418, 0.6305, 0.6333], ["O", 0.6525, 0.8381, 0.7905], ["O", 0.3496, 0.623, 0.6807], ["Si", 0.6005, 0.9045, 0.5827], ["Si", 0.1068, 0.649, 0.8473], ["Si", 0.1329, 0.1625, 0.2576], ["O", 0.93, 0.4861, 0.3697], ["O", 0.2182, 0.7119, 0.6228], ["O", 0.294, 0.4256, 0.7988], ["Si", 0.9157, 0.9083, 0.4215], ["O", 0.3345, 0.7631, 0.2068], ["Si", 0.4141, 0.4129, 0.4965], ["Si", 0.6112, 0.3534, 0.4414], ["O", 0.9447, 0.5644, 0.2366], ["Si", 0.0318, 0.4866, 0.2503], ["O", 0.8655, 0.5478, 0.5564], ["O", 0.82, 0.7429, 0.4085], ["O", 0.062, 0.8271, 0.3492], ["O", 0.4587, 0.663, 0.8471], ["Si", 0.1516, 0.2899, 0.7784], ["Si", 0.7282, 0.1266, 0.7166], ["O", 0.1232, 0.893, 0.7718], ["Si", 0.3844, 0.4928, 0.8477], ["O", 0.9916, 0.5108, 0.8137], ["O", 0.154, 0.3193, 0.7193], ["O", 0.203, 0.5891, 0.2768], ["O", 0.4796, 0.4179, 0.8557], ["Si", 0.705, 0.5614, 0.7358], ["O", 0.8914, 0.2418, 0.7096], ["O", 0.3395, 0.5823, 0.5851], ["O", 0.2472, 0.938, 0.5128], ["Si", 0.604, 0.8486, 0.2843], ["Si", 0.6035, 0.0584, 0.4504], ["O", 0.962, 0.8015, 0.259], ["O", 0.1513, 0.1433, 0.7836], ["Si", 0.2463, 0.4617, 0.248], ["O", 0.9208, 0.0933, 0.5408], ["Mg", 0.191, 0.2074, 0.6649], ["O", 0.9067, 0.0121, 0.3816], ["O", 0.4444, 0.9348, 0.4641], ["O", 0.2334, 0.7572, 0.8129], ["O", 0.1586, 0.0511, 0.2876], ["Si", 0.5299, 0.0684, 0.8008], ["O", 0.6032, 0.7021, 0.2948], ["Si", 0.3543, 0.8744, 0.514], ["O", 0.251, 0.3307, 0.5087], ["Si", 0.6545, 0.4263, 0.3305], ["O", 0.3013, 0.2694, 0.6077], ["O", 0.0778, 0.4968, 0.684], ["Si", 0.0763, 0.0002, 0.7489], ["O", 0.8213, 0.9178, 0.4669], ["Si", 0.844, 0.611, 0.5066], ["O", 0.0712, 0.9547, 0.4436], ["O", 0.9064, 0.9331, 0.755], ["Si", 0.2164, 0.6505, 0.6773], ["O", 0.2196, 0.2029, 0.2068], ["O", 0.4462, 0.8216, 0.2953], ["O", 0.4658, 0.9062, 0.5579], ["Si", 0.9032, 0.4326, 0.5756], ["O", 0.0695, 0.4863, 0.573], ["Si", 0.3059, 0.7691, 0.2639], ["O", 0.6993, 0.0751, 0.4963], ["Si", 0.1002, 0.8834, 0.2962], ["O", 0.5188, 0.2025, 0.8229], ["O", 0.0637, 0.2712, 0.6335], ["O", 0.2199, 0.758, 0.717], ["O", 0.7232, 0.473, 0.6923], ["Mg", 0.9263, 0.6576, 0.3803], ["Si", 0.7421, 0.8606, 0.7418], ["Si", 0.8761, 0.5664, 0.8203], ["O", 0.7169, 0.9724, 0.3172], ["O", 0.3985, 0.986, 0.7641], ["O", 0.2175, 0.8441, 0.2742], ["Si", 0.6872, 0.3385, 0.6575], ["O", 0.9437, 0.3605, 0.2866], ["O", 0.6217, 0.2104, 0.4357], ["O", 0.5018, 0.5235, 0.6368], ["O", 0.8462, 0.3009, 0.5392], ["Si", 0.8592, 0.3484, 0.3384], ["O", 0.5312, 0.428, 0.2972], ["O", 0.7486, 0.4833, 0.4688], ["O", 0.6905, 0.699, 0.721], ["O", 0.5617, 0.3197, 0.6224], ["O", 0.2802, 0.4522, 0.8949], ["Si", 0.5712, 0.3708, 0.8219], ["O", 0.5758, 0.4394, 0.7687], ["Si", 0.8509, 0.6363, 0.2583], ["Mg", 0.6623, 0.697, 0.4575], ["O", 0.6934, 0.8574, 0.5497], ["O", 0.4787, 0.5574, 0.467], ["O", 0.1139, 0.4351, 0.2117], ["O", 0.7302, 0.4492, 0.8441], ["Si", 0.7991, 0.1385, 0.543], ["O", 0.0159, 0.2742, 0.8065], ["O", 0.5531, 0.798, 0.6279], ["O", 0.6221, 0.4224, 0.387], ["O", 0.6776, 0.1318, 0.7717], ["Si", 0.4659, 0.3848, 0.602], ["O", 0.6452, 0.1881, 0.6838], ["H", 0.2109, 0.1334, 0.1835], ["H", 0.7302, 0.9419, 0.2165], ["H", 0.9316, 0.1628, 0.2626], ["H", 0.4314, 0.8136, 0.196], ["H", 0.745, 0.9649, 0.8923], ["H", 0.9979, 0.3528, 0.8066], ["H", 0.2031, 0.5555, 0.8978], ["H", 0.2198, 0.3558, 0.9041]]}, "definitions": "The barrier for holes is the channel's valence edge less the insulator's, and that for electrons is the insulator's conduction edge less the channel's. By our own rule, the glass's valence edge passes over one filled level for every 20 anions, which in oxides usually puts it 0.2 to 0.7 eV under the highest, and with nitrogen can put it further. Its conduction edge passes over up to as many empty levels that are spread over fewer than ten atoms.", "run_times": ["r²SCAN and HSE06 on the channel in our DFT code, 2 runs (3 to 12 atoms): 22 to 28 s each on 16 vCPUs (AMD EPYC, Intel Xeon).", "melt, quench and vibrations of the glass with PET-MAD, 6 runs (116 atoms): 1,085 to 1,237 s each on 4 vCPUs (Intel Xeon).", "r²SCAN relaxation of the glass in our DFT code, 6 runs (116 atoms): 180 to 485 s each on 16 vCPUs (AMD EPYC, Intel Xeon).", "levels of the glass in our DFT code, once with HSE06 and twice with dielectric-dependent PBE0, 6 runs (116 atoms): 208 to 313 s each on 16 vCPUs (AMD EPYC).", "melt and quench of the film with PET-MAD, 16 runs (140 atoms): 2,086 to 3,187 s each on 4 vCPUs (AMD EPYC).", "relaxation of the sheet on the film with PET-MAD and D3, 16 runs (176 atoms): 417 to 777 s each on 4 vCPUs (AMD EPYC).", "r²SCAN+rVV10 relaxation of the stack in our DFT code, 16 runs (176 atoms): 68 to 147 s each on 16 vCPUs (AMD EPYC, Intel Xeon)."]}